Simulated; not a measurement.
{"formula": "Zr3NiC", "space_group": "Cmcm", "property": "relaxed structure and formation energy", "method": {"name": "r²SCAN", "program": "dft", "known_error": "On alloys and other crystals with few anions or none in our tests, it missed measured formation enthalpies by 0.05 eV per atom and volumes by 1.5% on average. Its competing phases and elements may have used any of our builds. Put on one zero, their energies agreed within 0.13 meV per atom in nine of ten, but about one magnetic run in fifty ended in another state."}, "notes": ["A learned potential took the relaxation's first steps, and DFT finished it. No distortion of lower symmetry was looked for, except any that an order of spins or orbitals brings, so the crystal may be unstable against one.", "The hull is built from a list of measured and predicted phases of these elements, in the same method. Most of those were relaxed by a learned potential and then loosely by DFT, which in a few left the potential's cell as it was.", "In our tests the cohesive energies of 22 transition metals missed by 0.4 eV per atom on average, and a compound carries its elements' errors in proportion.", "The states at the Fermi level are averaged over about 0.1 eV.", "A label such as Zr1 counts that element's sites, in the structure's order.", "Our list of phases has no other structure of this formula, so none was compared."], "values": {"formation_energy_eV_per_atom": -0.603, "energy_above_hull_meV_per_atom": 24, "cohesive_energy_eV_per_atom": 6.47, "band_gap_eV": 0.0, "states_at_fermi_level_per_eV_per_atom": 0.61, "unenhanced_sommerfeld_coefficient_mJ_per_K2_per_mol_of_atoms": 1.43, "density_g_per_cm3": 6.83, "volume_Å3_per_atom": 16.75, "magnetic_order": "none", "dimensions_of_bonding": 3, "is_polar": false, "nearest_neighbours_Å": {"Zr–C": 2.3, "Zr–Ni": 2.65}, "neighbours": {"Zr1": "2 C at 2.36 Å (142° apart), 2 Ni at 2.65 Å and 10 Zr (4 at 3.25, 2 at 3.33 and 4 at 3.34 Å)", "Zr2": "2 C at 2.30 Å (93° apart), 3 Ni (2 at 2.70 and 1 at 3.12 Å) and 10 Zr at 3.18 to 3.37 Å", "Ni": "8 Zr (2 at 2.65, 4 at 2.70 and 2 at 3.12 Å)", "C": "6 Zr (4 at 2.30 and 2 at 2.36 Å) [CZr₆ octahedron]"}, "shortest_distances_of_other_pairs_Å": {"Ni–Ni": 3.33}, "lowest_mixture_of_other_formulas": [{"formula": "Zr2C", "space_group": "Fd-3m", "share_of_atoms": 0.6, "formation_energy_eV_per_atom": -0.741, "structure_is_by_analogy": true}, {"formula": "ZrNi", "space_group": "Cmcm", "share_of_atoms": 0.4, "formation_energy_eV_per_atom": -0.456, "structure_is_from": "the Materials Project"}], "energy_above_that_mixture_meV_per_atom": 24}, "structure": {"cell": {"a": 3.326, "b": 11.308, "c": 8.907}, "sites": [["Zr", "4c", 0, 0.0681, 0.25], ["Zr", "8f", 0, 0.3693, 0.0651], ["Ni", "4c", 0, 0.7502, 0.25], ["C", "4a", 0, 0, 0]], "relaxed_in": "r²SCAN", "before_relaxation": {"source": "a calculated one, made by putting other elements into a structure from the Materials Project or the Crystallography Open Database and relaxing it with the learned potential PET-OMat", "space_group": "Cmcm", "cell": {"a": 3.334, "b": 11.321, "c": 8.933}, "sites": [["Zr", "4c", 0, 0.0678, 0.25], ["Zr", "8f", 0, 0.3696, 0.0635], ["Ni", "4c", 0, 0.7497, 0.25], ["C", "4a", 0, 0, 0]]}}, "notes_on_the_results": {"notes": ["The formation energy is relative to ω-Zr (lower in r²SCAN than its usual form), ferromagnetic fcc Ni and graphite.", "The relaxed crystal is itself among the listed phases, one from OQMD.", "No lower state came from starting with parallel or opposed spins."]}, "run_times": {"relaxation_and_ground_state": ["The learned potential PET-OMat, first guess at the structure, which DFT may not use (10 atoms): 9 s on 4 vCPUs (AMD EPYC).", "r²SCAN single point, 7 runs (10 atoms): from 10 s (192 k-points, light settings) to 40 s (192 k-points, spin-polarised, light settings) on 4 vCPUs (AMD EPYC), summing to 2.7 min.", "r²SCAN single point, 4 runs (20 atoms, 96 k-points, spin-polarised, light settings): 15 to 24 s each on 16 vCPUs (AMD EPYC), summing to 70 s.", "r²SCAN relaxation (10 atoms, 288 k-points, 5 steps): 11 s on 16 vCPUs (AMD EPYC).", "r²SCAN single point with band energies (10 atoms, 288 k-points, bands at 238 k-points): 12 s on 16 vCPUs (AMD EPYC).", "Together these used 36 vCPU-minutes."]}}